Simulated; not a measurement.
{"formula": "MgZr(SO4)3", "space_group": "R3c", "property": "Seebeck coefficient against doping and temperature", "of": {"carriers": "holes"}, "method": {"name": "Boltzmann equation at a constant relaxation time, on r²SCAN's bands with spin–orbit coupling", "program": "The DFT code and BoltzTraP2 26.3.1", "known_error": "In our only tests with gaps over 1 eV in r²SCAN, on three oxides and TiCoSb, whose gaps reach 2.2 eV, it fell short of all 14 measured coefficients, typically by a third."}, "notes": ["BoltzTraP2 interpolated the bands from 16 k-points that symmetry leaves distinct, and misses further points near the edges by about 3 meV.", "Each mass is that of one parabolic band with as many holes and the same conductivity or Seebeck coefficient.", "The values without an axis are for grains of all orientations side by side.", "While one sign of carrier conducts, the coefficient depends on how the relaxation time changes with energy, and not on its length. The second set of values has scattering in proportion to the density of states, which in doped crystals missed measurements by more, nearly always falling short, and sometimes had the wrong sign.", "Doping only moves the Fermi level in the static crystal's bands, which is crude at 10²¹ per cm³. Phonon drag and polarons are left out, and whether the crystal can be so doped or so heated isn't calculated.", "The remaining notes are on the crystal's structure and ground state.", "The gap in r²SCAN is typically 20 to 30% too narrow, by our tests."], "caution": "Some of these results are doubtful; see the notes after them.", "values": {"net_doping_per_cm3": [1e+18, 1e+19, 1e+20, 1e+21], "seebeck_coefficient_microvolt_per_K": {"300 K": [696, 498, 305, 140], "600 K": [796, 598, 400, 208], "900 K": [836, 637, 439, 242]}, "seebeck_coefficient_with_scattering_by_density_of_states_microvolt_per_K": {"300 K": [602, 404, 210, 49], "600 K": [726, 528, 331, 145], "900 K": [786, 588, 390, 197]}, "seebeck_coefficient_by_axis_microvolt_per_K": {"a": {"300 K": [681, 483, 289, 124], "600 K": [783, 584, 387, 195], "900 K": [826, 628, 429, 233]}, "c": {"300 K": [742, 544, 349, 176], "600 K": [824, 625, 427, 231], "900 K": [852, 654, 455, 256]}}, "conductivity_over_relaxation_time_1e18_per_ohm_m_s": {"300 K": [0.0029, 0.029, 0.27, 1.9], "600 K": [0.0014, 0.014, 0.14, 1.2], "900 K": [0.00093, 0.0093, 0.093, 0.86]}, "conductivity_over_relaxation_time_by_axis_1e18_per_ohm_m_s": {"a": {"300 K": [0.0032, 0.032, 0.3, 2.0], "600 K": [0.0014, 0.014, 0.14, 1.2], "900 K": [0.00088, 0.0088, 0.088, 0.8]}, "c": {"300 K": [0.0021, 0.021, 0.21, 1.8], "600 K": [0.0014, 0.014, 0.14, 1.3], "900 K": [0.001, 0.01, 0.1, 0.98]}}, "fermi_level_below_the_valence_band_top_eV": {"300 K": [-0.15, -0.09, -0.03, 0.04], "600 K": [-0.38, -0.26, -0.14, -0.01], "900 K": [-0.62, -0.44, -0.27, -0.08]}, "conductivity_mass_in_electron_masses": {"300 K": [9.8, 9.9, 10, 15], "600 K": [20, 20, 21, 24], "900 K": [30, 30, 30, 33]}, "seebeck_mass_in_electron_masses": {"300 K": [4.8, 4.8, 4.9, 5.5], "600 K": [5.2, 5.2, 5.2, 5.1], "900 K": [4.7, 4.7, 4.7, 4.6]}, "highest_power_factor_over_relaxation_time_1e10_W_per_m_K2_s": {"300 K": 3.8, "600 K": 5.2, "900 K": 5.0}, "doping_at_that_power_factor_per_cm3": {"300 K": 6e+20, "600 K": 1e+21, "900 K": 1e+21}, "seebeck_coefficient_at_that_power_factor_microvolt_per_K": {"300 K": 168, "600 K": 208, "900 K": 242}, "gap_of_these_bands_eV": 4.76}, "structure": {"cell": {"a": 8.748, "c": 22.494}, "sites": [["Mg", "6a", 0, 0, -0.001], ["Zr", "6a", 0, 0, 0.2116], ["S", "18b", 0.0112, 0.2922, 0.1026], ["O", "18b", 0.0264, 0.2077, 0.7625], ["O", "18b", 0.0325, 0.2071, 0.0507], ["O", "18b", 0.1548, 0.4639, 0.8232], ["O", "18b", 0.1613, 0.4651, 0.1124]], "relaxed_in": "r²SCAN", "starting_structure": "a calculated one from the Materials Project"}, "ground_state": {"method": "r²SCAN", "program": "dft", "energy_above_hull_meV_per_atom": 0, "magnetic_order": "none"}, "notes_on_the_results": {"notes": ["The holes are so heavy that they may hop rather than move in bands, which the calculation assumes.", "The bands have a gap of 4.76 eV, against a gap of 4.77 eV without spin–orbit coupling.", "Within 0.3 eV of their top, the valence bands have maxima at Γ (one valley), at Γ (one valley, shared by 2 bands, 0.08 eV lower), at a point near k = (0, 0, 0.9) (2 valleys, 0.17 eV lower), at the zone-boundary point k = (0, 0, 1.5) (one valley, in one spin–orbit branch, 0.25 eV lower) and further off at other points. Here k is in the reciprocal axes of the conventional cell. Valleys with a barrier of under 15 meV between them count as one. Where the coupling parts the spins, a valley that is named for a point may lie beside it.", "The highest power factor is sought among the dopings of 10¹⁷ to 10²¹ per cm³ that give the coefficient the carriers' own sign, and leave the Fermi level within 0.5 eV of the gap. At 600 and 900 K it is still rising at one of those limits."]}, "run_times": {"this_property": ["r²SCAN+SOC single point with band energies, 2 runs (34 atoms, 25 k-points): 55 s (bands at 16 k-points) and 67 s (bands at 28 k-points) on 16 vCPUs (Intel Xeon).", "BoltzTraP2, band interpolation and Boltzmann transport (34 atoms, 48 bands, 16 irreducible k-points): 7 s on 4 vCPUs (AMD EPYC).", "BoltzTraP2, band interpolation and search for valleys (34 atoms, 48 bands, 16 irreducible k-points): 3 s on 4 vCPUs (AMD EPYC).", "Together these used 33 vCPU-minutes."]}}